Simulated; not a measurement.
{"material": "amorphous Al₀.₈B₀.₂O₁.₅ on 4H-SiC", "family": "amorphous insulators on GaN and silicon carbide", "design": {"channel": "4H-SiC", "host": "Al", "guest": "B", "share": 0.2, "nitrogen": 0}, "what": "one cell of amorphous Al₀.₈B₀.₂O₁.₅", "formula": "Al40B10O75", "method": "Quenched from the melt with the learned potential PET-MAD, which also gave the vibrations, and relaxed with its cell in r²SCAN (our DFT code). The gap with vibrations is from one snapshot, so its difference from the gap at rest is noisy. A gap is at Γ. It passes over one filled level for every 20 anions, and up to as many empty ones that are spread over fewer than ten atoms. Our DFT code is version 0.2.0, and VASP is version 6.6.1, in our patched build r10. PET-MAD gives forces in two ways, as the gradient of its energy and by a quicker direct prediction, which needn't agree with it. This cell was quenched with the gradient, and the glasses in the method's own check against measurements with the direct forces. The optical permittivity is from r²SCAN in VASP.", "check_against_measurements": {"summary": "Barriers for holes were compared with 18 photoemission values from three groups, mostly of simple oxides on GaN. A change of insulator within one group's values was 0.63 eV off, against 1.03 eV for predicting no change, but among the metal oxides alone it was hardly better than predicting no change. Barriers for electrons failed the same check (1.6 eV off, no better than no change), and oxynitrides, the interface's own dipole and the other properties are unchecked.", "properties": {"barrier for holes": {"bar": "missed, with an error in a change of 0.63 eV, where 0.5 was allowed and predicting no change gives 1.03", "least_change_taken_as_resolved": "0.65 eV"}}, "failed": {"barrier for electrons": "an error in a change of 1.63 eV, against a bar of 0.50 and 1.60 for predicting no change"}}, "known_limit": "Against 12 measured cases on GaN and SiC, ten of this method's conduction edges were within about 0.8 eV, as often high as low. MgO's was about 3 eV too low, and that of an oxide of Al and Ti 1.5 eV too high. So a change in the barrier for electrons between insulators was no better than predicting none.", "caveats": ["By our own rule, a cell is partly crystallised if its cations' strongest Bragg peak is over half a perfect crystal's. Glassy ones have 0.15 to 0.4 of it, and some lie between.", "The hybrid's gaps of these glasses can miss those of real films by about 2 eV either way. Silica's is 9.9 eV against a measured 8.9 (Afanas'ev and Stesmans, 2000), and MgO's barriers on GaN are 2.3 eV for holes and 0.1 for electrons, against a measured 1.2 and 2.8 (Supardan and colleagues, 2019)."], "quench_ps": 14.1, "partly_crystallised": false, "density_g_cm3": 2.534, "optical_permittivity_zz": 2.425, "gap_ev": {"r2scan": 4.237, "hse06": 5.35, "dielectric_dependent_pbe0": 7.741, "dielectric_dependent_pbe0_with_vibrations": 7.359}, "cations": {"Al": {"anions_around": 4.325, "median_bond_angstrom": 1.792}, "B": {"anions_around": 3.0, "median_bond_angstrom": 1.364}}, "largest_force_left_ev_angstrom": 0.053, "structure_from_learned_potential": {"lattice_angstrom": [[11.571, 0.0, 0.0], [0.0, 11.571, 0.0], [0.0, 0.0, 11.571]], "sites_fractional": [["Al", 0.7156, 0.6094, 0.9216], ["O", 0.4703, 0.679, 0.4159], ["O", 0.8012, 0.2173, 0.5357], ["O", 0.8571, 0.0323, 0.3724], ["Al", 0.3708, 0.7861, 0.4567], ["O", 0.534, 0.7483, 0.1432], ["O", 0.994, 0.929, 0.7874], ["Al", 0.7685, 0.2688, 0.1711], ["O", 0.8888, 0.4664, 0.631], ["B", 0.1209, 0.09, 0.4561], ["Al", 0.8352, 0.8442, 0.0259], ["O", 0.6129, 0.0931, 0.9674], ["O", 0.5368, 0.2934, 0.5479], ["Al", 0.2772, 0.1899, 0.2859], ["O", 0.0921, 0.429, 0.5729], ["Al", 0.3805, 0.8455, 0.909], ["O", 0.5171, 0.8026, 0.8616], ["O", 0.626, 0.1358, 0.653], ["O", 0.2016, 0.1476, 0.155], ["O", 0.6957, 0.5777, 0.7524], ["O", 0.9647, 0.8487, 0.0996], ["Al", 0.3288, 0.5077, 0.0498], ["O", 0.719, 0.8535, 0.126], ["B", 0.4925, 0.5742, 0.4506], ["O", 0.6087, 0.9612, 0.7789], ["Al", 0.6168, 0.9307, 0.4802], ["O", 0.1932, 0.4575, 0.0809], ["O", 0.6327, 0.3163, 0.1961], ["Al", 0.7459, 0.0992, 0.0255], ["O", 0.4294, 0.2467, 0.0429], ["Al", 0.5197, 0.0689, 0.8604], ["Al", 0.8258, 0.2433, 0.6937], ["O", 0.4431, 0.6293, 0.7329], ["Al", 0.0942, 0.8409, 0.5119], ["Al", 0.9321, 0.0412, 0.861], ["O", 0.9952, 0.6012, 0.5182], ["Al", 0.3519, 0.7622, 0.1436], ["Al", 0.0391, 0.7317, 0.1465], ["O", 0.6988, 0.586, 0.0892], ["O", 0.4569, 0.476, 0.1345], ["Al", 0.7183, 0.0249, 0.6967], ["Al", 0.0906, 0.3411, 0.4414], ["Al", 0.1356, 0.1697, 0.0159], ["O", 0.2937, 0.755, 0.8076], ["O", 0.4895, 0.4119, 0.7227], ["Al", 0.9429, 0.298, 0.9416], ["O", 0.5641, 0.5667, 0.9311], ["Al", 0.8216, 0.5702, 0.1776], ["O", 0.1906, 0.578, 0.6799], ["Al", 0.6429, 0.1911, 0.5096], ["O", 0.2121, 0.3286, 0.3605], ["O", 0.7061, 0.3336, 0.7263], ["O", 0.3621, 0.7728, 0.6111], ["O", 0.4675, 0.9147, 0.4538], ["B", 0.0937, 0.9228, 0.7305], ["O", 0.0775, 0.9918, 0.5015], ["Al", 0.2872, 0.0227, 0.1093], ["O", 0.3896, 0.2982, 0.2673], ["Al", 0.5906, 0.6393, 0.6675], ["O", 0.5715, 0.9352, 0.2265], ["O", 0.0118, 0.1535, 0.9196], ["O", 0.056, 0.6715, 0.8705], ["Al", 0.4521, 0.4203, 0.5701], ["O", 0.805, 0.7319, 0.9293], ["Al", 0.8391, 0.9075, 0.4553], ["O", 0.3569, 0.8889, 0.0558], ["Al", 0.1952, 0.6897, 0.3068], ["Al", 0.4642, 0.5131, 0.8318], ["O", 0.744, 0.106, 0.1772], ["O", 0.0406, 0.1916, 0.4628], ["O", 0.3854, 0.9943, 0.8566], ["O", 0.1107, 0.8177, 0.6652], ["O", 0.2698, 0.5631, 0.297], ["O", 0.7449, 0.9436, 0.575], ["O", 0.9063, 0.321, 0.7938], ["O", 0.9804, 0.412, 0.3669], ["O", 0.5585, 0.5496, 0.5491], ["O", 0.0442, 0.6877, 0.2957], ["O", 0.3583, 0.8189, 0.2883], ["O", 0.061, 0.2969, 0.0652], ["O", 0.3682, 0.0575, 0.2372], ["B", 0.6097, 0.8388, 0.1616], ["Al", 0.9564, 0.5883, 0.9422], ["O", 0.819, 0.6246, 0.3161], ["B", 0.0998, 0.4065, 0.0363], ["Al", 0.5653, 0.2773, 0.7072], ["Al", 0.247, 0.0618, 0.8501], ["O", 0.8364, 0.0998, 0.751], ["O", 0.8307, 0.509, 0.8986], ["O", 0.221, 0.1038, 0.4031], ["B", 0.3658, 0.7199, 0.7112], ["B", 0.2007, 0.4816, 0.6165], ["O", 0.4419, 0.4703, 0.4184], ["O", 0.4711, 0.2071, 0.8087], ["O", 0.179, 0.0021, 0.7333], ["O", 0.0267, 0.4453, 0.9513], ["O", 0.9479, 0.6157, 0.0941], ["O", 0.8318, 0.9889, 0.9616], ["O", 0.195, 0.7435, 0.1587], ["O", 0.8531, 0.417, 0.1956], ["O", 0.3602, 0.438, 0.9123], ["Al", 0.543, 0.6007, 0.083], ["Al", 0.3251, 0.4285, 0.3244], ["O", 0.6022, 0.7903, 0.6696], ["O", 0.2982, 0.4272, 0.586], ["B", 0.9823, 0.5042, 0.5771], ["O", 0.6288, 0.0766, 0.411], ["Al", 0.376, 0.2815, 0.9112], ["O", 0.1919, 0.0223, 0.9869], ["Al", 0.4921, 0.3219, 0.1559], ["Al", 0.148, 0.6969, 0.7615], ["Al", 0.8011, 0.4561, 0.757], ["Al", 0.9349, 0.6649, 0.3964], ["O", 0.2108, 0.7719, 0.4403], ["O", 0.8187, 0.2418, 0.0233], ["O", 0.2419, 0.2103, 0.8931], ["O", 0.3759, 0.6519, 0.0385], ["O", 0.8646, 0.2563, 0.3015], ["Al", 0.4405, 0.946, 0.3029], ["O", 0.7129, 0.8705, 0.3772], ["B", 0.5757, 0.8455, 0.7706], ["O", 0.9484, 0.8078, 0.4663], ["Al", 0.8926, 0.1681, 0.4219], ["Al", 0.7107, 0.0048, 0.2841], ["B", 0.9052, 0.37, 0.2907]]}, "structure_after_r2scan": {"lattice_angstrom": [[11.44, -0.217, -0.05], [-0.217, 11.592, -0.324], [-0.05, -0.324, 11.808]], "sites_fractional": [["Al", 0.7216, 0.6061, 0.9229], ["O", 0.4673, 0.6868, 0.4307], ["O", 0.8045, 0.213, 0.538], ["O", 0.8611, 0.028, 0.3656], ["Al", 0.3755, 0.7912, 0.487], ["O", 0.5406, 0.7475, 0.1338], ["O", 0.9808, 0.92, 0.783], ["Al", 0.7683, 0.2683, 0.1721], ["O", 0.9007, 0.471, 0.6413], ["B", 0.1231, 0.0959, 0.4543], ["Al", 0.8311, 0.8499, 0.0326], ["O", 0.6052, 0.0881, 0.9756], ["O", 0.5399, 0.2957, 0.5434], ["Al", 0.2756, 0.1925, 0.2837], ["O", 0.0954, 0.4368, 0.5669], ["Al", 0.3781, 0.8574, 0.9079], ["O", 0.5171, 0.8167, 0.875], ["O", 0.6185, 0.1336, 0.6405], ["O", 0.1983, 0.1472, 0.1528], ["O", 0.7021, 0.5666, 0.7586], ["O", 0.959, 0.8457, 0.1101], ["Al", 0.3341, 0.4977, 0.0483], ["O", 0.72, 0.8766, 0.139], ["B", 0.4911, 0.5824, 0.4598], ["O", 0.5986, 0.9699, 0.7763], ["Al", 0.6127, 0.9411, 0.4538], ["O", 0.2031, 0.4397, 0.0902], ["O", 0.6334, 0.3171, 0.196], ["Al", 0.7429, 0.0977, 0.0254], ["O", 0.4296, 0.2483, 0.0382], ["Al", 0.5169, 0.0757, 0.863], ["Al", 0.8235, 0.2342, 0.6953], ["O", 0.4463, 0.6303, 0.7436], ["Al", 0.0973, 0.849, 0.5131], ["Al", 0.9191, 0.0343, 0.8548], ["O", 0.9923, 0.6033, 0.5177], ["Al", 0.339, 0.7561, 0.124], ["Al", 0.0348, 0.7329, 0.155], ["O", 0.705, 0.5791, 0.0886], ["O", 0.4631, 0.4767, 0.1316], ["Al", 0.7025, 0.0195, 0.6825], ["Al", 0.093, 0.3438, 0.4381], ["Al", 0.1291, 0.1642, 0.0176], ["O", 0.293, 0.7568, 0.8119], ["O", 0.4896, 0.4124, 0.7179], ["Al", 0.9417, 0.2893, 0.9408], ["O", 0.5672, 0.5636, 0.9303], ["Al", 0.8265, 0.5626, 0.1754], ["O", 0.2011, 0.5872, 0.6732], ["Al", 0.6439, 0.1924, 0.5057], ["O", 0.2128, 0.3309, 0.3564], ["O", 0.708, 0.3291, 0.7242], ["O", 0.3815, 0.782, 0.6332], ["O", 0.4594, 0.9185, 0.446], ["B", 0.083, 0.9182, 0.7302], ["O", 0.0839, 0.9991, 0.5029], ["Al", 0.2782, 0.0206, 0.1065], ["O", 0.3886, 0.3034, 0.2609], ["Al", 0.601, 0.6375, 0.6839], ["O", 0.5584, 0.9354, 0.227], ["O", 0.007, 0.1474, 0.9144], ["O", 0.0586, 0.6616, 0.8654], ["Al", 0.4572, 0.4226, 0.5666], ["O", 0.7791, 0.7446, 0.937], ["Al", 0.8347, 0.9046, 0.445], ["O", 0.3464, 0.8868, 0.0518], ["Al", 0.2137, 0.7038, 0.3027], ["Al", 0.4617, 0.5108, 0.8316], ["O", 0.7479, 0.1086, 0.1742], ["O", 0.0411, 0.1947, 0.4588], ["O", 0.3786, 0.0009, 0.8599], ["O", 0.1067, 0.8145, 0.6633], ["O", 0.2686, 0.5672, 0.3015], ["O", 0.7307, 0.9411, 0.5585], ["O", 0.907, 0.3156, 0.7964], ["O", 0.9871, 0.4163, 0.3664], ["O", 0.5575, 0.5599, 0.5565], ["O", 0.0564, 0.7063, 0.3035], ["O", 0.3467, 0.8044, 0.2703], ["O", 0.0533, 0.2887, 0.0699], ["O", 0.3564, 0.0501, 0.2365], ["B", 0.6057, 0.8442, 0.1617], ["Al", 0.9779, 0.572, 0.9472], ["O", 0.8297, 0.625, 0.3108], ["B", 0.1044, 0.3936, 0.0445], ["Al", 0.5617, 0.2773, 0.7013], ["Al", 0.2387, 0.06, 0.8526], ["O", 0.8249, 0.0914, 0.7475], ["O", 0.8416, 0.5118, 0.8998], ["O", 0.223, 0.1122, 0.4009], ["B", 0.373, 0.7204, 0.7241], ["B", 0.2068, 0.4872, 0.6109], ["O", 0.4438, 0.476, 0.4194], ["O", 0.4748, 0.2097, 0.8085], ["O", 0.1674, 0.0025, 0.735], ["O", 0.0391, 0.4329, 0.9564], ["O", 0.9541, 0.6089, 0.0941], ["O", 0.8299, 0.988, 0.9644], ["O", 0.1874, 0.7284, 0.1448], ["O", 0.8583, 0.4122, 0.1986], ["O", 0.3594, 0.4313, 0.9087], ["Al", 0.5499, 0.5992, 0.08], ["Al", 0.3243, 0.4347, 0.3214], ["O", 0.6289, 0.784, 0.7036], ["O", 0.3023, 0.4299, 0.5825], ["B", 0.9861, 0.5099, 0.5775], ["O", 0.6329, 0.082, 0.3991], ["Al", 0.3754, 0.2787, 0.9106], ["O", 0.1834, 0.0176, 0.984], ["Al", 0.4931, 0.3244, 0.1539], ["Al", 0.146, 0.6986, 0.7579], ["Al", 0.8091, 0.4526, 0.7594], ["Al", 0.9445, 0.6673, 0.3969], ["O", 0.2226, 0.7852, 0.4496], ["O", 0.8151, 0.2413, 0.0224], ["O", 0.2368, 0.2073, 0.8983], ["O", 0.3756, 0.6408, 0.0326], ["O", 0.8575, 0.26, 0.3092], ["Al", 0.4227, 0.937, 0.2973], ["O", 0.7088, 0.8694, 0.361], ["B", 0.5831, 0.8499, 0.7881], ["O", 0.9463, 0.8122, 0.4694], ["Al", 0.8904, 0.1677, 0.419], ["Al", 0.7175, 0.9975, 0.2662], ["B", 0.9062, 0.3709, 0.2948]]}, "run_times": ["r²SCAN and HSE06 on the channel's crystal in our DFT code (8 atoms): 8 s on 16 vCPUs (Intel Xeon).", "melt and quench of the insulator on the channel with PET-MAD, 10 runs (295 atoms): 812 to 2,198 s each on 16 vCPUs (AMD EPYC, Intel Xeon).", "r²SCAN relaxation of the stack in our DFT code, 10 runs (391 atoms): 185 to 352 s each on 16 vCPUs (AMD EPYC, Intel Xeon).", "melt, quench and vibrations of the glass with PET-MAD, on its energy's gradient, 6 runs (125 atoms): 3,114 to 3,451 s each on 4 vCPUs (Intel Xeon).", "r²SCAN relaxation of the glass in our DFT code, 6 runs (125 atoms): 137 to 640 s each on 16 vCPUs (AMD EPYC, Intel Xeon).", "levels of the glass in our DFT code, once with HSE06 and twice with dielectric-dependent PBE0, 6 runs (125 atoms): 153 to 411 s each on 16 vCPUs (AMD EPYC, Intel Xeon)."]}